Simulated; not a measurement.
{"formula": "Ti2IrB2", "space_group": "P4/mbm", "property": "Mössbauer parameters", "of": {"nucleus": "193Ir"}, "method": {"name": "r²SCAN", "program": "dft", "known_error": "These runs use's own PAW data, which differ from the ground state's."}, "notes": ["Spin–orbit coupling is left out, which can move the gradients at and beside Ir. In our tests it moved some heavy elements' by next to nothing, and Bi's in Bi₂Se₃ by over half."], "values": {"sites": {"Ir": {"isomer_shift_mm_per_s": 1.28, "quadrupole_splitting_mm_per_s": 3.3, "Vzz_1e21_V_per_m2": 21.4, "asymmetry": 0, "Vzz_axis": "along c"}}}, "structure": {"cell": {"a": 5.721, "c": 3.382}, "sites": [["Ti", "4g", 0.1746, 0.6746, 0], ["Ir", "2b", 0, 0, 0.5], ["B", "4h", 0.3874, 0.8874, 0.5]], "relaxed_in": "r²SCAN", "starting_structure": "a calculated one from the Alexandria database"}, "ground_state": {"method": "r²SCAN", "program": "dft", "energy_above_hull_meV_per_atom": 28, "magnetic_order": "none"}, "notes_on_the_results": {"notes": ["The parameters are for atoms at rest. Velocities are for the γ ray of 73 keV. The splitting has the sign of eQVzz, for the ground level's tabulated quadrupole moment Q of +751 mb (Stone, IAEA, INDC(NDS)-0833, 2021).", "By Löwdin's projections in the DFT code, Ir's d orbitals hold 7.78 electrons, and dxy + dx²−y² − (dxz + dyz)/2 − dz² is −0.27, with z along the axis of Vzz. These counts move charge from anions to cations, so they compare only between sites with like neighbours, and to about 0.03 electron. A positive imbalance makes Vzz more positive, but uneven p orbitals, which aren't counted, often outweigh it.", "The isomer shift is against Ir metal, from the density at the nucleus by a straight line that is fitted to the measured shifts of 7 sites. So few sites make the known error itself unsure, and five of them are complex ions, which we calculated in salts of our own choice."]}, "run_times": {"this_property": ["r²SCAN single point with electric field gradients (10 atoms, 3,332 k-points): 90 s on 4 vCPUs (Intel Xeon).", "r²SCAN single point with electric field gradients on a coarser k-mesh as a check (10 atoms, 1,664 k-points): 20 s on 4 vCPUs (Intel Xeon).", "r²SCAN single point (10 atoms, 720 k-points): 17 s on 4 vCPUs (AMD EPYC).", "Together these used 8.5 vCPU-minutes."]}}